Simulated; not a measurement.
{"material": "amorphous Sb₅₇S₄₃", "family": "infrared chalcogenide glasses", "design": {"base": "Sb", "second": "S", "second_percent": 43, "third": null, "third_percent": 0, "fourth": null, "fourth_percent": 0}, "nominal_atomic_percent": {"S": 43.0, "Sb": 57.0}, "method": "One cell of this glass, which learned potentials quenched from the melt and DFT then relaxed. One cell's values scatter about the glass's. The melts were cooled under a load, which was chosen to bring six trial glasses near their measured densities. So fast a quench leaves more disorder than a real glass has, and the composition may really crystallise or unmix. VASP then calculated the cells in r²SCAN+rVV10 at one k-point, without spin. A cell counts as relaxed if no force is over 0.15 eV/Å. A learned potential proposes how the ions follow a strain or a field, and directions in which it slides are pinned. That can leave one cell's modulus a fifth too high. The moduli are Voigt's averages, an upper bound. Neighbours are counted within 0.4 Å of the sum of their covalent radii but not across four-membered rings, and their means are over the atoms. The mean bond length averages each kind of bond's median. The formation energy is from the elements' crystals and molecules, whose runs had their own cutoff and k-meshes, with no correction. The electrons' responses are plain r²SCAN's. The spectrum is of independent electrons on a finer mesh, with the empty bands raised by HSE06's shift. Tauc's line is fitted where α is 100,000 to 400,000 per cm. The index is at 1550 nm, from that spectrum alone. The index leaves out the defects' absorption, below the Tauc gap or under 0.25 eV in r²SCAN. A nearly gapless cell's index can be a fifth from the others'.", "check_against_measurements": {"summary": "Against measurements on chalcogenide films and glasses, this method's mean error, and its root-mean-square error in a change, were: density 3% low and 4% (32 cases, and 1 with no value); Young's modulus 14% low and 20% (32 cases); index 7% high and 11% (18 cases); dielectric constant κ 4% high and 24% (8 cases, and 2 with no value); Tauc gap 22% low and 29% (27 cases). Over amorphous materials of all sorts, they were 1% high and 2% for 50 bond lengths, and 1% high and 13% for 53 coordination numbers. Between like materials the Tauc gap did no better than predicting no change. There were too few cases to judge dielectric constant κ. No formation energy or thermal conductivity was compared.", "properties": {"density": {"bar": "met", "least_change_taken_as_resolved": "10%"}, "Young's modulus": {"bar": "missed, with an error in a change of 20%, against a bar of 13% and 44% for predicting no change", "least_change_taken_as_resolved": "22%"}, "refractive index": {"bar": "missed, with an error in a change of 11%, against a bar of 3.5% and 22% for predicting no change", "least_change_taken_as_resolved": "13%"}, "mean bond length": {"bar": "missed, with an error in a change of 2.7% among films, against a bar of 2% and 22% for predicting no change", "least_change_taken_as_resolved": "4%"}, "mean coordination number": {"bar": "missed, with an error in a change of 13% (15% among films), against a bar of 10% and 69% for predicting no change", "least_change_taken_as_resolved": "17%"}}, "failed": {"Tauc gap, between like materials": "an error in a change of 29%, against a bar of 9% and 24% for predicting no change"}}, "atoms_in_the_cell": {"S": 44, "Sb": 58}, "density_g_per_cm3": 4.747, "youngs_modulus_gpa": 25.754, "mean_coordination": 2.686, "mean_bond_length_angstrom": 2.635, "formation_energy_ev_per_atom": -0.093, "static_dielectric_constant": 24.342, "refractive_index": 4.051, "tauc_gap_ev": 0.725, "bulk_modulus_gpa": 19.323, "shear_modulus_gpa": 10.077, "electronic_dielectric_constant": 13.433, "hse06_gap_between_levels_at_gamma_ev": 0.892, "failures": [], "structure_from_the_learned_potential": {"cubic_cell_side_angstrom": 14.332, "positions_angstrom": {"S": [[3.112, 7.626, 8.705], [3.03, 13.983, 6.932], [10.944, 5.97, 0.455], [11.523, 3.612, 2.931], [7.145, 8.131, 2.453], [1.661, 11.45, 12.908], [4.251, 1.947, 12.791], [5.31, 14.154, 9.963], [1.246, 9.511, 5.603], [3.76, 7.277, 1.045], [6.944, 13.916, 5.988], [12.145, 5.25, 5.754], [12.664, 4.1, 12.538], [12.037, 10.172, 4.515], [5.076, 3.476, 7.049], [1.895, 14.291, 10.561], [11.943, 1.943, 6.686], [12.629, 0.444, 3.523], [13.167, 13.621, 14.224], [2.005, 11.045, 8.844], [11.343, 7.68, 9.046], [9.73, 12.825, 0.985], [9.298, 1.408, 4.505], [6.777, 0.745, 1.037], [14.059, 9.078, 10.939], [6.843, 7.637, 10.947], [8.123, 10.64, 5.723], [0.942, 2.393, 8.259], [1.246, 5.911, 6.144], [0.223, 6.573, 13.665], [1.937, 2.181, 4.586], [3.606, 4.3, 10.308], [8.092, 3.903, 2.181], [3.638, 13.411, 3.505], [9.443, 7.572, 5.872], [8.871, 10.217, 9.137], [4.431, 3.212, 1.984], [13.096, 11.16, 7.902], [10.625, 12.949, 6.499], [4.912, 12.946, 13.409], [6.318, 11.748, 2.193], [6.713, 5.894, 13.981], [1.026, 2.28, 0.477], [0.518, 11.43, 2.625]], "Sb": [[4.239, 11.316, 0.891], [10.69, 1.348, 2.381], [8.203, 0.267, 12.113], [1.245, 14.135, 0.283], [7.054, 2.318, 3.734], [2.952, 8.582, 3.087], [13.769, 6.978, 2.815], [9.301, 4.44, 11.411], [9.989, 12.477, 12.873], [0.379, 8.768, 0.718], [7.091, 2.925, 10.392], [4.37, 0.851, 0.692], [5.688, 9.091, 4.202], [10.998, 3.47, 9.244], [13.095, 4.781, 0.603], [7.033, 12.272, 9.648], [14.164, 5.567, 9.473], [13.616, 0.562, 7.872], [5.622, 4.934, 8.992], [5.053, 8.935, 13.807], [5.914, 6.021, 1.867], [1.15, 13.852, 3.206], [12.212, 9.86, 14.087], [7.756, 10.549, 13.007], [0.177, 3.037, 10.823], [7.294, 8.335, 8.638], [10.088, 5.614, 4.429], [8.663, 2.106, 8.151], [8.878, 12.979, 4.75], [3.881, 9.762, 9.804], [9.8, 2.358, 13.314], [9.418, 6.435, 8.05], [2.344, 6.399, 10.65], [13.108, 2.987, 4.773], [2.212, 3.792, 2.752], [2.398, 3.479, 13.057], [5.439, 6.79, 5.967], [6.199, 11.73, 6.86], [3.083, 6.058, 4.53], [13.64, 11.334, 12.022], [12.781, 6.585, 11.772], [8.839, 7.901, 12.45], [11.0, 7.541, 2.376], [4.057, 0.909, 5.089], [13.804, 7.574, 5.63], [7.136, 4.386, 5.92], [2.536, 9.102, 12.344], [3.21, 1.235, 8.856], [7.166, 3.11, 14.313], [3.677, 12.692, 11.159], [10.775, 10.466, 6.734], [8.386, 10.597, 1.502], [12.368, 12.066, 1.7], [12.26, 1.119, 10.404], [0.32, 9.293, 8.428], [9.427, 14.012, 9.57], [10.594, 9.386, 10.685], [14.05, 11.415, 5.222]]}}, "structure_relaxed_by_dft": {"cubic_cell_side_angstrom": 14.364, "positions_angstrom": {"S": [[3.245, 7.85, 8.913], [2.664, 14.269, 6.6], [11.006, 5.986, 0.548], [11.971, 3.624, 3.143], [7.356, 8.197, 2.543], [1.689, 11.513, 12.901], [4.032, 1.758, 13.036], [5.173, 0.19, 9.386], [1.532, 9.633, 5.664], [3.581, 6.581, 1.132], [7.001, 14.01, 5.796], [12.129, 5.48, 6.015], [12.465, 4.267, 12.487], [12.22, 10.08, 4.755], [5.009, 3.521, 6.963], [1.599, 0.177, 10.064], [11.846, 1.929, 6.402], [12.722, 0.062, 3.457], [13.123, 13.496, 14.22], [3.074, 11.486, 9.196], [11.303, 7.757, 8.941], [9.87, 12.99, 0.97], [9.422, 1.252, 4.23], [6.876, 0.654, 1.188], [14.358, 8.972, 10.955], [6.877, 7.476, 10.888], [7.96, 10.658, 5.956], [0.577, 2.638, 7.896], [1.474, 6.004, 6.491], [0.225, 6.663, 13.636], [1.76, 2.047, 3.633], [3.547, 4.367, 10.336], [8.123, 3.856, 2.085], [3.659, 13.396, 3.481], [9.448, 7.591, 5.803], [8.87, 10.355, 9.593], [4.758, 3.401, 2.123], [13.209, 11.307, 8.085], [10.69, 13.024, 6.529], [4.668, 12.839, 14.034], [6.661, 11.779, 2.521], [6.628, 5.633, 13.929], [0.358, 2.127, 14.339], [0.476, 11.186, 2.528]], "Sb": [[4.474, 11.215, 1.471], [11.09, 1.43, 2.322], [7.915, 0.173, 12.082], [1.108, 14.168, 0.177], [7.153, 2.138, 3.596], [3.014, 8.054, 3.11], [13.88, 6.989, 2.958], [9.29, 4.308, 11.337], [9.753, 12.497, 12.941], [0.329, 8.915, 0.978], [6.895, 2.988, 10.432], [4.396, 0.618, 0.924], [5.684, 8.998, 4.163], [10.825, 3.464, 9.001], [13.267, 4.986, 0.697], [6.632, 12.52, 9.437], [14.19, 5.63, 9.458], [13.483, 0.629, 7.741], [5.482, 5.007, 8.947], [5.291, 9.102, 14.081], [6.006, 5.683, 1.873], [1.056, 14.024, 3.129], [12.214, 9.757, 14.121], [7.916, 10.191, 13.358], [14.216, 3.18, 11.028], [7.322, 8.652, 8.716], [10.156, 5.561, 4.511], [8.407, 2.056, 8.176], [8.927, 12.809, 4.796], [4.344, 9.666, 10.244], [9.773, 2.149, 13.147], [9.291, 6.613, 8.031], [2.293, 6.466, 10.736], [13.371, 3.467, 5.239], [2.491, 4.316, 1.917], [2.301, 3.435, 13.432], [5.685, 6.83, 6.035], [5.964, 11.924, 6.638], [3.289, 5.752, 4.855], [13.714, 11.156, 12.047], [12.88, 6.724, 11.767], [8.829, 7.457, 12.429], [11.068, 7.485, 2.512], [3.786, 1.113, 4.791], [14.161, 7.801, 6.021], [7.156, 4.287, 5.914], [2.759, 9.262, 12.709], [2.799, 1.586, 8.42], [7.171, 2.942, 14.25], [3.577, 13.296, 10.859], [11.094, 10.6, 6.965], [8.533, 10.374, 1.849], [12.206, 12.012, 1.665], [12.154, 1.278, 10.272], [0.55, 9.507, 8.457], [9.135, 13.945, 9.522], [10.627, 9.147, 10.85], [14.284, 11.42, 4.975]]}}, "run_times": ["melt and quench on a learned NEP in LAMMPS, and an anneal on PET-MAD-S 1.6, 6 runs (98 to 102 atoms): 1,175 to 1,272 s each on 4 vCPUs (AMD EPYC).", "r²SCAN+rVV10 relaxation in VASP, 6 runs (98 to 102 atoms): 535 to 1,653 s each on 16 vCPUs (AMD EPYC, Intel Xeon).", "r²SCAN response to a field in VASP, with no result, 2 runs: 93 to 10,488 s each on 16 vCPUs (AMD EPYC).", "r²SCAN+rVV10 elastic constants in VASP, 6 runs (98 to 102 atoms): 758 to 1,712 s each on 16 vCPUs (AMD EPYC, Intel Xeon).", "HSE06 levels in VASP, 4 runs (98 to 102 atoms): 199 to 247 s each on 16 vCPUs (AMD EPYC, Intel Xeon).", "r²SCAN optical spectrum in VASP, 4 runs (98 to 102 atoms): 400 to 826 s each on 16 vCPUs (Intel Xeon).", "r²SCAN response to a field in VASP, 2 runs (102 atoms): 2,632 to 3,773 s each on 16 vCPUs (AMD EPYC).", "r²SCAN+rVV10 force constants in VASP, 2 runs (102 atoms): 522 to 708 s each on 16 vCPUs (AMD EPYC)."]}